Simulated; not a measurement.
{"formula": "MgFeV(P2O7)2", "space_group": "P1", "property": "magnetic ground state among collinear orders", "method": {"name": "r²SCAN+U (U = 2.5 eV on Fe and 1 eV on V)", "program": "dft", "known_error": "On oxides and halides with a U in our tests, it told rightly whether a magnet has a net moment or is an antiferromagnet in 158 of 184, missed measured ordered moments by 0.3 μB on average, and gave an order to 10 of 11 that really have none. Its competing phases and elements may have used any of our builds. Put on one zero, their energies agreed within 0.13 meV per atom in nine of ten, but about one magnetic run in fifty ended in another state."}, "notes": ["The moments are spins alone, and a site's is that within a sphere whose radius is about 0.4 of its atom's shortest bond.", "A label such as O1 counts that element's sites, in the structure's order.", "In our tests on oxides, the gap in r²SCAN with a U missed measured ones by 0.5 eV on average, and was about as often too wide as too narrow."], "caution": "Some of these results are doubtful; see the notes after them.", "values": {"magnetic_order": "antiferromagnetic", "kind_of_order_is_decided_in_this_method": true, "net_moment_μB_per_formula_unit": 0.0, "site_moments_μB": {"Fe": [4.01, -4.01], "V": [1.51, -1.51], "O1": [0.08, -0.08], "O6": [0.08, -0.08], "O9": [0.06, -0.06], "O12": [0.09, -0.09], "O13": [0.04, -0.04]}, "list_of_orders": [{"order": "the ground state's order (spins opposed in all of the Fe–Fe pairs at 4.89 Å, all of the Fe–V pairs at 5.10 Å, none at 5.33 Å and all at 5.41 Å)", "energy_meV_per_magnetic_atom": -1.5}, {"order": "spins opposed in none of the Fe–Fe pairs at 4.89 Å, none of the Fe–V pairs at 5.10 Å, all at 5.33 Å and none at 5.41 Å", "energy_meV_per_magnetic_atom": -0.8}, {"order": "spins opposed in all of the Fe–Fe pairs at 4.89 Å, all of the Fe–V pairs at 5.10 Å, all at 5.33 Å and all at 5.41 Å", "energy_meV_per_magnetic_atom": -0.7}, {"order": "parallel spins", "energy_meV_per_magnetic_atom": 0}, {"order": "Fe opposed to V (spins opposed in none of the Fe–Fe pairs at 4.89 Å, all of the Fe–V pairs at 5.10 Å, all at 5.33 Å and all at 5.41 Å)", "energy_meV_per_magnetic_atom": 0.5}]}, "structure": {"cell": {"a": 4.885, "b": 6.869, "c": 8.221, "alpha": 90.1, "beta": 88.61, "gamma": 70.92}, "sites": [["Mg", "1a", -0.0029, -0.0074, 0.008], ["Fe", "1a", 1.0106, 0.9633, 0.62], ["V", "1a", 0.5788, 0.4294, 0.1441], ["P", "1a", 0.0273, 0.6087, 0.9163], ["P", "1a", 0.186, 0.1787, 0.3214], ["P", "1a", 0.4156, 0.2078, 0.8171], ["P", "1a", 0.5956, 0.7805, 0.4143], ["O", "1a", 0.0677, 0.1872, 0.4927], ["O", "1a", 0.1993, 0.6616, 0.0549], ["O", "1a", 0.2014, 0.0881, 0.8295], ["O", "1a", 0.2373, 0.4464, 0.794], ["O", "1a", 0.3311, 0.3364, 0.2885], ["O", "1a", 0.4051, 0.7868, 0.5632], ["O", "1a", 0.4187, 0.9542, 0.2873], ["O", "1a", 0.5719, 0.1964, 0.9801], ["O", "1a", 0.6193, 0.1539, 0.6735], ["O", "1a", 0.6688, 0.5848, 0.3136], ["O", "1a", 0.7928, 0.5265, 0.9728], ["O", "1a", 0.8701, 0.8267, 0.4516], ["O", "1a", 0.9178, 0.8097, 0.8217], ["O", "1a", 0.9593, 0.1836, 0.1924]], "relaxed_in": "r²SCAN+U (U = 2.5 eV on Fe and 1 eV on V)", "starting_structure": "a calculated one from the Materials Project"}, "ground_state": {"method": "r²SCAN+U", "program": "dft", "energy_above_hull_meV_per_atom": 26}, "notes_on_the_results": {"notes": ["By their coarse meshes of k-points, the list's energies can be several meV off.", "Spins are opposed in all of the Fe–Fe pairs at 4.89 Å and in all of the V–V pairs at 4.89 Å. The spins form (1 1 −1) layers 2.0 Å apart, two up and two down.", "This is the lowest state found from 17 collinear starts. The list's distances and energies, per Fe or V atom, are from rougher runs with fewer k-points, on the structure relaxed from parallel spins. With the full k-points, and relaxed only where that promised a gain, this state lies 1.5 meV per Fe or V atom below parallel spins. Relaxing this order promised next to no gain, so its structure is the one to which the parallel start relaxed. The list leaves out further states, from −0.5 up.", "The electrons with a U may settle in several states, and this is the lowest that a search found in this cell."]}}